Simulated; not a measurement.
{"series": "Cr adatoms on faces of Ag", "what_changes": "the face", "about": "These values are gathered from the members' own records, and the series may have further members that aren't given here. A pair of members is compared in the methods that have both. The methods disagree on it if two put it in opposite orders, each by more than any stated margin, and it's otherwise too close to tell if one is within that margin. Signs are counted likewise. A percentage is null where the mean size is within the margin. Agreement between methods doesn't show that they're right.", "quantities": [{"quantity": "barrier for hopping, in the easiest direction, in eV", "methods_and_checks": ["Plane-wave PAW in the DFT code. Sites and paths were searched on a learned potential that was corrected to each member's first method, and were converged in every semilocal one, while any hybrid's values are single points. A barrier for hopping is the highest saddle on the lowest route that was found from the adatom's lowest site to a copy of it, less that site's energy. On flat faces, mostly of metals, r²SCAN+rVV10's barriers have a median error of 26% against 87 measurements, which misses our mark of 20%."], "members": [{"member": "Ag(100)", "r²SCAN+rVV10": 0.45, "PBEsol": 0.543, "RPBE": 0.439}, {"member": "Ag(110)", "r²SCAN+rVV10": 0.221, "PBEsol": 0.245, "RPBE": 0.202}, {"member": "Ag(111)", "r²SCAN+rVV10": 0.042, "PBEsol": 0.046, "RPBE": 0.035}], "agreement": {"margin": 0.02, "all methods": {"on_each_member's_sign": {"agree": 3, "disagree": 0}, "on_each_pair's_order": {"agree": 3, "disagree": 0}}, "PBEsol against r²SCAN+rVV10": {"on_each_member's_sign": {"agree": 3, "disagree": 0}, "on_each_pair's_order": {"agree": 3, "disagree": 0}, "mean_difference": 0.0403, "mean_absolute_difference_as_percent_of_the_mean_size": 17.0, "mean_absolute_difference_in_changes_between_members_as_percent_of_their_mean_size": 21.8}, "RPBE against r²SCAN+rVV10": {"on_each_member's_sign": {"agree": 3, "disagree": 0}, "on_each_pair's_order": {"agree": 3, "disagree": 0}, "mean_difference": -0.0123, "mean_absolute_difference_as_percent_of_the_mean_size": 5.2, "mean_absolute_difference_in_changes_between_members_as_percent_of_their_mean_size": 2.9}}}, {"quantity": "barrier for exchange with a surface atom, in eV", "methods_and_checks": ["Plane-wave PAW in the DFT code. Sites and paths were searched on a learned potential that was corrected to each member's first method, and were converged in every semilocal one, while any hybrid's values are single points. In an exchange the adatom takes a surface atom's place, and that atom becomes the adatom. On flat faces, mostly of metals, r²SCAN+rVV10's barriers have a median error of 26% against 87 measurements, which misses our mark of 20%."], "members": [{"member": "Ag(100)", "r²SCAN+rVV10": 0.672, "PBEsol": 0.661, "RPBE": 0.423}, {"member": "Ag(110)", "r²SCAN+rVV10": 0.241, "PBEsol": 0.26, "RPBE": 0.17}], "agreement": {"margin": 0.02, "all methods": {"on_each_member's_sign": {"agree": 2, "disagree": 0}, "on_each_pair's_order": {"agree": 1, "disagree": 0}}, "PBEsol against r²SCAN+rVV10": {"on_each_member's_sign": {"agree": 2, "disagree": 0}, "on_each_pair's_order": {"agree": 1, "disagree": 0}, "mean_difference": 0.004, "mean_absolute_difference_as_percent_of_the_mean_size": 3.3, "mean_absolute_difference_in_changes_between_members_as_percent_of_their_mean_size": 7.0}, "RPBE against r²SCAN+rVV10": {"on_each_member's_sign": {"agree": 2, "disagree": 0}, "on_each_pair's_order": {"agree": 1, "disagree": 0}, "mean_difference": -0.16, "mean_absolute_difference_as_percent_of_the_mean_size": 35.0, "mean_absolute_difference_in_changes_between_members_as_percent_of_their_mean_size": 41.3}}}, {"quantity": "adsorption energy, in eV", "methods_and_checks": ["Plane-wave PAW in the DFT code. Sites and paths were searched on a learned potential that was corrected to each member's first method, and were converged in every semilocal one, while any hybrid's values are single points. An adsorption energy is from the clean slab and the free atom, and is negative where the atom binds. Against 26 measured adsorption energies of metal atoms, nearly all on metals, r²SCAN+rVV10's median error is 26% (0.53 eV; always guessing the measured median gives 15%), and it binds too strongly in 21. That misses our mark of 10%."], "members": [{"member": "Ag(100)", "r²SCAN+rVV10": -2.061, "PBEsol": -2.305, "RPBE": -1.631}, {"member": "Ag(110)", "r²SCAN+rVV10": -2.409, "PBEsol": -2.661, "RPBE": -1.906}, {"member": "Ag(111)", "r²SCAN+rVV10": -1.93, "PBEsol": -2.131, "RPBE": -1.461}], "agreement": {"margin": 0.02, "all methods": {"on_each_member's_sign": {"agree": 3, "disagree": 0}, "on_each_pair's_order": {"agree": 3, "disagree": 0}}, "PBEsol against r²SCAN+rVV10": {"on_each_member's_sign": {"agree": 3, "disagree": 0}, "on_each_pair's_order": {"agree": 3, "disagree": 0}, "mean_difference": -0.232, "mean_absolute_difference_as_percent_of_the_mean_size": 10.9, "mean_absolute_difference_in_changes_between_members_as_percent_of_their_mean_size": 10.6}, "RPBE against r²SCAN+rVV10": {"on_each_member's_sign": {"agree": 3, "disagree": 0}, "on_each_pair's_order": {"agree": 3, "disagree": 0}, "mean_difference": 0.467, "mean_absolute_difference_as_percent_of_the_mean_size": 21.9, "mean_absolute_difference_in_changes_between_members_as_percent_of_their_mean_size": 15.2}}}]}